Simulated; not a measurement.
{"formula": "Y6MgSe8", "space_group": "Fm-3m", "property": "band gap", "method": {"name": "HSE06, without phonons or spin–orbit coupling", "program": "dft", "known_error": "In our tests HSE06 closed several narrow gaps, of up to 0.3 eV, and an optical one of 0.75 eV. A zero can also be false where the real crystal has a lower symmetry."}, "notes": ["The calculation keeps the crystal's symmetry, so it could miss a gap that needs orbitals or charges to order, or atoms to pair."], "values": {"band_gap_eV": 0.0}, "structure": {"cell": {"a": 11.412}, "sites": [["Y", "24d", 0, 0.25, 0.25], ["Mg", "4a", 0, 0, 0], ["Se", "8c", 0.25, 0.25, 0.25], ["Se", "24e", 0.2436, 0, 0]], "relaxed_in": "r²SCAN+rVV10", "starting_structure": "a calculated one from the Alexandria database"}, "ground_state": {"method": "r²SCAN+rVV10", "program": "dft", "energy_above_hull_meV_per_atom": 15, "band_gap_eV": 0.0, "magnetic_order": "none"}, "run_times": {"this_property": ["HSE06 single point with band energies (15 atoms, 4×4×4 k-mesh, bands at 4 k-points): 40 s on 16 vCPUs (AMD EPYC)."]}}